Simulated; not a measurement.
{"formula": "Sr2Mg3In", "space_group": "R-3m", "property": "optical response and colour of a metal", "method": {"name": "r²SCAN", "program": "dft", "known_error": "In our tests on 21 metals, its reflectance near 633 nm missed the measured one by 4 percentage points in the median, but by 19 to 28 in copper, TiN and AuAl₂, and in an earlier test by 38 in VN."}, "notes": ["The spectrum is that of independent particles, without local fields or spin–orbit coupling. The free electrons' damping isn't calculated, but taken as 0.1 eV. The transitions between bands are smeared by 0.1 eV, and their lifetimes, which would smooth peaks and dips, are left out.", "A reflectance is a flat surface's at normal incidence, and the colour is that of its mirror reflection in daylight. They and ε are means over polarisations. The film is free-standing and has that mean ε, and the sunlight is AM1.5G. The sphere is far smaller than the wavelength, and a value for a range is a mean over photon energy.", "The lowest plasmon is taken as the first energy at which ε₁ rises through zero with an ε₂ under 2, or under 5 if that zero is sharp. The strongest peak of energy loss can lie far higher. Over 8 eV ε₁ often grazes zero, so the plasmon can be many eV wide, and another zero could have counted. Its energy hasn't been tested against measurement."], "values": {"unscreened_plasma_energy_of_free_electrons_eV": 4.4, "least_unscreened_plasma_energy_over_polarisations_eV": 4.08, "polarisation_of_plasmon_and_onset": "along c", "lowest_plasmon_eV": 10.05, "interband_onset_eV": null, "reflectance_percent": {"450 nm": 50, "550 nm": 69, "633 nm": 71, "650 nm": 70}, "permittivity_at_633_nm": {"ε1": -11, "ε2": 11}, "interband_ε2": {"0.5 eV": 83, "0.75 eV": 55, "1 eV": 32, "1.25 eV": 19, "1.5 eV": 15, "2 eV": 10, "3 eV": 6.6, "5 eV": 2.6}, "plasmonic_quality_−ε1/ε2_at_633_nm": 1.0, "colour_CIELAB": {"L*": 86, "a*": 0, "b*": 14, "C*": 14}, "sunlight_absorbed_by_an_opaque_piece_percent": 29, "daylight_through_a_10_nm_film_percent": 44, "width_of_hyperbolic_range_eV": 0.0, "absorption_of_a_small_sphere_in_water_um2_per_um3": {"400 to 700 nm": 32, "700 to 1350 nm": 4.6}, "mean_interband_ε2_from_800_to_2500_nm": 37}, "structure": {"cell": {"a": 6.304, "c": 15.748}, "sites": [["Sr", "6c", 0, 0, 0.3731], ["Mg", "9d", 0.5, 0, 0.5], ["In", "3a", 0, 0, 0]], "relaxed_in": "r²SCAN", "starting_structure": "a calculated one from the Alexandria database"}, "ground_state": {"method": "r²SCAN", "program": "dft", "energy_above_hull_meV_per_atom": 16, "magnetic_order": "none"}, "notes_on_the_results": {"notes": ["The free electrons' plasma energy is 4.40 eV (4.1 across c and 5.0 along c). The plasmon is given for light polarised along c, where the crystal conducts best. With the transitions between bands, the lowest plasmon lies at 10.05 eV, where that polarisation's ε₁ rises through zero and ε₂, with the free electrons' part, is 0.20.", "For light polarised along c, the ε₂ of the transitions between bands is already over 1 at 0.3 eV, the lowest energy that is looked at, so no onset is given. A clear window, in which it stays under 1 just above the plasmon, is looked for only where the plasmon lies under 5 eV.", "At 633 nm, by axis, ε is −11 + 14i across c and −12 + 5.4i along c. Depending on the polarisation, it reflects 66% across c and 81% along c, a contrast of 15 points.", "The absorption of a small sphere of it in water has no strong, clear peak between 0.5 and 5 eV, but rises to 191 μm² per μm³ by 5 eV. The sphere's plasmon needs ε₁ near −3.5 and a small ε₂."]}, "run_times": {"this_property": ["r²SCAN single point with independent-particle optics (6 atoms, 7×7×7 k-mesh, 95 bands, k·p interpolation between the k-points): 59 s on 4 vCPUs (AMD EPYC)."]}}